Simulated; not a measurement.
{"material": "OsB₂ on GaN(10-10)", "family": "contacts to nitride semiconductors", "design": {"semiconductor": "GaN", "face": "(10-10)", "contact": "OsB2"}, "name": "OsB₂ on GaN(10-10)", "semiconductor": "GaN", "semiconductor_face": "(10-10)", "contact": "OsB2", "contact_structure": "relaxed from COD 1510804", "contact_space_group": "Pmmn", "spin": "none, so any magnetic order is left out", "terminating_element": null, "segregated_element": null, "method": "Periodic cells of alternating semiconductor and contact, each with two interfaces and its own orientation of the contact, which takes the strain. The learned potential PET-MAD chose each cell's endings and arrangement. Our DFT code then relaxed all but the semiconductor's middle in r²SCAN (PAW, 480 eV). A barrier joins r²SCAN's Fermi level to the bulk's HSE06 band edges through the electrostatic potential in that middle, with spin–orbit coupling in the valence edge. It and the interface energy are means of the cell's two interfaces. The interface energy is against the bulk semiconductor and the strained contact, whose strain energy is the learned potential's, at the chemical potentials given, which are in the middle of any range that is left free, and against the pure element for any added atoms. That with no reservoir has each cell at the potentials that favour it least, of those that the two crystals allow. A relaxation has settled once its forces are under 0.12 eV/Å and the next step promises under 0.03 eV, or once they are under 0.35 eV/Å and two steps have gained under 0.03 eV.", "check_against_measurements": {"summary": "This method failed its comparison with measurements on such contacts. Against published electron barriers of 13 contacts on GaN and AlN, it was 1.16 eV off (root mean square), though studies of n-type and p-type layers differ by more than that among themselves. Within one study, the difference between two contacts was 1.00 eV off, which is worse than the 0.42 eV of predicting none. AlGaN₂, BN, most compounds and interface energies are unchecked. That comparison came before the search was made to favour stoichiometric faces, and a rerun of most of its cases was still worse than predicting none. The calculated gaps of GaN and AlN are 3.15 and 5.61 eV, against a measured 3.43 (Liu et al., MRS Proceedings) and 6.02 (Physical Review B 82, 075208, 2010). So these values are this method's, and aren't known to be a real contact's.", "properties": {}}, "notes": ["every interface is clean and at 0 K; the search lets the outer 3 to 4 Å of each crystal mix, which for a reactive metal can take up most or all of the contact, as that may be only 11 Å thick", "the search is short and can miss the lowest arrangement, and the barriers have no image lowering or band bending", "the k-mesh is shifted to leave out the zone's centre, so states at a band's very edge aren't sampled; a negative barrier means that the Fermi level lies in the band, and its size is rough", "VASP supplied the band edges' small steps from the k-mesh to the true extrema, and the spin–orbit shift", "in choosing the cells, any more or less N than a stoichiometric face has was priced at whichever end of the semiconductor's range of chemical potentials favours it least"], "caution": "Some of these results are doubtful; see the notes after them.", "electron_barrier_eV": 0.58, "hole_barrier_eV": 2.57, "hse06_band_gap_eV": 3.15, "interface_energy_J_per_m2": 1.68, "interface_energy_with_no_reservoir_J_per_m2": 1.82, "values_are": "means over the cells", "cells_without_a_result": 0, "barrier_standard_error_eV": 0.4, "barrier_standard_error_is": "from these cells' scatter", "chemical_potentials_against_the_elements_eV": {"Ga": -0.65, "N": -0.65, "Os": -0.35, "B": -0.17}, "cells": [{"contact_face": "(101)", "contact_strains_percent": [4.1, 2.1], "area_angstrom2": 49.7, "formula": "B41Ga53N54Os20", "electron_barrier_eV": 0.18, "hole_barrier_eV": 2.97, "interface_energy_J_per_m2": 1.54, "rough_electron_barriers_at_the_semiconductors_upper_and_lower_faces_from_the_field_in_its_middle_eV": [-0.02, 0.38], "k_mesh": [6, 4, 1], "largest_force_eV_per_angstrom": 0.084, "relaxation_settled": true, "thickest_mixed_layer_angstrom": 0.5, "contact_atoms": 61, "contact_atoms_over_3.6_angstrom_from_the_semiconductors": 28, "structure_from_the_learned_potential": {"lattice_angstrom": [[0.0, 5.194, 0.0], [-9.565, 0.0, 0.0], [1.113, 0.824, 36.569]], "species": ["B", "B", "B", "B", "B", "B", "B", "B", "Os", "Os", "Os", "Os", "B", "B", "B", "B", "Ga", "N", "Ga", "N", "N", "B", "N", "Ga", "N", "N", "Ga", "Ga", "Ga", "N", "N", "Ga", "Ga", "N", "N", "Ga", "N", "Ga", "N", "Ga", "N", "N", "N", "Ga", "Ga", "Ga", "Ga", "N", "Ga", "N", "Ga", "N", "Ga", "N", "Ga", "N", "Ga", "N", "Ga", "N", "Ga", "N", "Ga", "N", "Ga", "N", "Ga", "N", "Ga", "N", "Ga", "N", "Ga", "N", "Ga", "N", "Ga", "N", "Ga", "N", "Ga", "N", "Ga", "N", "Ga", "N", "Ga", "N", "Ga", "N", "Ga", "N", "Ga", "N", "Ga", "Ga", "Ga", "N", "N", "N", "Ga", "Ga", "N", "N", "N", "Ga", "N", "N", "Ga", "Ga", "Ga", "N", "Ga", "N", "Ga", "Ga", "N", "N", "N", "N", "N", "Ga", "Ga", "Ga", "B", "B", "B", "B", "Os", "Os", "Os", "Os", "B", "B", "B", "B", "B", "B", "B", "B", "Os", "Os", "Os", "Os", "B", "B", "B", "B", "B", "B", "B", "B", "Os", "Os", "Os", "Os", "B", "B", "B", "B", "B", "B", "B", "B", "Os", "Os", "Os", "Os"], "cartesian_positions_angstrom": [[-1.23, 2.32, -15.083], [-8.946, 2.321, -15.063], [-4.178, 2.288, -15.026], [-6.064, 2.287, -15.003], [-1.735, 0.452, -14.605], [-8.44, 0.509, -14.525], [-3.688, 0.414, -14.492], [-6.55, 0.472, -14.408], [-0.298, 4.095, -14.064], [-5.092, 4.012, -14.009], [-2.651, 2.019, -13.518], [-7.559, 2.202, -13.435], [-1.249, 0.402, -12.78], [-8.862, 0.441, -12.693], [-3.868, 0.244, -12.595], [-6.404, 0.373, -12.544], [-0.664, 2.639, -12.055], [-2.501, 0.355, -11.987], [-5.06, 2.655, -11.959], [-7.699, 4.981, -11.867], [-5.088, 0.671, -11.795], [-7.778, 3.439, -11.624], [-1.476, 3.181, -10.267], [-1.71, 5.133, -10.173], [-7.938, 3.227, -10.147], [-4.796, 3.238, -10.119], [-4.838, 5.18, -10.003], [-7.973, 5.224, -9.951], [-3.141, 2.563, -9.3], [-0.078, 0.624, -9.253], [-3.216, 0.617, -9.169], [-9.556, 2.575, -9.191], [-6.353, 2.586, -9.152], [-6.398, 0.654, -9.089], [-3.168, 3.219, -7.435], [-0.029, 5.182, -7.352], [-9.553, 3.227, -7.38], [-3.192, 5.177, -7.334], [-6.378, 3.238, -7.342], [-6.383, 5.187, -7.267], [-8.004, 0.636, -6.436], [-1.601, 0.634, -6.441], [-4.774, 0.636, -6.419], [-4.757, 2.591, -6.448], [-1.598, 2.589, -6.45], [-7.973, 2.59, -6.421], [-4.779, -0.003, -4.577], [-4.777, 3.236, -4.616], [-1.594, -0.001, -4.588], [-1.594, 3.235, -4.62], [-7.978, -0.0, -4.581], [-7.972, 3.24, -4.602], [-6.377, 2.599, -3.682], [-6.377, 0.642, -3.682], [-3.188, 2.599, -3.682], [-3.188, 0.642, -3.682], [0.0, 2.599, -3.682], [0.0, 0.642, -3.682], [-3.188, 0.002, -1.841], [-3.188, 3.239, -1.841], [0.0, 0.002, -1.841], [0.0, 3.239, -1.841], [-6.377, 0.002, -1.841], [-6.377, 3.239, -1.841], [-4.783, 2.599, -0.92], [-4.783, 0.642, -0.92], [-1.594, 2.599, -0.92], [-1.594, 0.642, -0.92], [-7.971, 2.599, -0.92], [-7.971, 0.642, -0.92], [-1.594, 0.002, 0.92], [-1.594, 3.239, 0.92], [-7.971, 0.002, 0.92], [-7.971, 3.239, 0.92], [-4.783, 0.002, 0.92], [-4.783, 3.239, 0.92], [-3.188, 2.599, 1.841], [-3.188, 0.642, 1.841], [0.0, 2.599, 1.841], [0.0, 0.642, 1.841], [-6.377, 2.599, 1.841], [-6.377, 0.642, 1.841], [0.0, 0.002, 3.682], [0.0, 3.239, 3.682], [-6.377, 0.002, 3.682], [-6.377, 3.239, 3.682], [-3.188, 0.002, 3.682], [-3.188, 3.239, 3.682], [-1.594, 2.597, 4.576], [-1.594, 0.644, 4.604], [-7.964, 2.598, 4.589], [-7.97, 0.642, 4.61], [-4.788, 2.599, 4.589], [-4.784, 0.642, 4.61], [-1.593, 5.196, 6.428], [-4.786, 5.192, 6.433], [-7.966, 5.192, 6.432], [-1.594, 3.241, 6.424], [-7.948, 3.236, 6.449], [-4.804, 3.236, 6.449], [-9.557, 2.595, 7.299], [-3.194, 2.595, 7.299], [-9.56, 0.643, 7.361], [-3.192, 0.643, 7.361], [-6.376, 0.63, 7.387], [-6.376, 2.588, 7.388], [-3.206, 3.253, 9.137], [-9.545, 3.253, 9.137], [0.001, 5.196, 9.185], [-3.187, 5.196, 9.185], [-6.376, 5.164, 9.196], [-6.375, 3.209, 9.322], [-1.593, 2.655, 9.948], [-1.593, 0.681, 10.07], [-4.714, 2.568, 10.123], [-8.036, 2.568, 10.123], [-7.958, 0.604, 10.139], [-4.794, 0.604, 10.139], [-1.592, 2.921, 11.874], [-4.232, 3.218, 11.976], [-8.516, 3.219, 11.974], [-1.59, 0.858, 11.986], [-4.837, 0.103, 11.99], [-7.917, 0.1, 11.99], [-0.374, 3.343, 12.643], [-2.81, 3.342, 12.647], [-5.514, 3.159, 12.874], [-7.237, 3.161, 12.879], [-4.023, 1.703, 13.62], [-8.724, 1.706, 13.619], [-6.373, 4.902, 14.06], [-1.594, 4.921, 14.083], [-0.166, 3.365, 14.574], [-3.022, 3.363, 14.573], [-4.934, 3.34, 14.679], [-7.816, 3.344, 14.682], [-0.658, 1.496, 15.134], [-2.531, 1.493, 15.139], [-5.448, 1.474, 15.181], [-7.303, 1.479, 15.183], [-3.974, 5.149, 15.768], [-8.779, 5.16, 15.763], [-6.372, 3.068, 16.351], [-1.594, 3.068, 16.322], [-7.828, 1.53, 16.978], [-3.036, 1.536, 16.961], [-4.922, 1.523, 16.978], [-0.154, 1.541, 16.96], [-5.428, 4.891, 17.441], [-0.655, 4.897, 17.416], [-7.32, 4.9, 17.435], [-2.541, 4.886, 17.428], [-8.767, 3.366, 18.045], [-3.987, 3.344, 18.067], [-6.369, 1.272, 18.624], [-1.6, 1.264, 18.623], [-7.827, 4.935, 19.243], [-3.044, 4.922, 19.257], [-4.919, 4.926, 19.256], [-0.149, 4.93, 19.24], [-5.429, 3.096, 19.734], [-0.651, 3.096, 19.691], [-7.312, 3.116, 19.707], [-2.555, 3.078, 19.724], [-8.752, 1.574, 20.303], [-4.008, 1.542, 20.373], [-6.36, 4.696, 20.903], [-1.604, 4.634, 20.923]]}, "structure_relaxed_in_r2scan": {"lattice_angstrom": [[0.0, 5.194, 0.0], [-9.565, 0.0, 0.0], [1.113, 0.84, 36.54]], "species": ["B", "B", "B", "B", "B", "B", "B", "B", "Os", "Os", "Os", "Os", "B", "B", "B", "B", "Ga", "N", "Ga", "N", "N", "B", "N", "Ga", "N", "N", "Ga", "Ga", "Ga", "N", "N", "Ga", "Ga", "N", "N", "Ga", "N", "Ga", "N", "Ga", "N", "N", "N", "Ga", "Ga", "Ga", "Ga", "N", "Ga", "N", "Ga", "N", "Ga", "N", "Ga", "N", "Ga", "N", "Ga", "N", "Ga", "N", "Ga", "N", "Ga", "N", "Ga", "N", "Ga", "N", "Ga", "N", "Ga", "N", "Ga", "N", "Ga", "N", "Ga", "N", "Ga", "N", "Ga", "N", "Ga", "N", "Ga", "N", "Ga", "N", "Ga", "N", "Ga", "N", "Ga", "Ga", "Ga", "N", "N", "N", "Ga", "Ga", "N", "N", "N", "Ga", "N", "N", "Ga", "Ga", "Ga", "N", "Ga", "N", "Ga", "Ga", "N", "N", "N", "N", "N", "Ga", "Ga", "Ga", "B", "B", "B", "B", "Os", "Os", "Os", "Os", "B", "B", "B", "B", "B", "B", "B", "B", "Os", "Os", "Os", "Os", "B", "B", "B", "B", "B", "B", "B", "B", "Os", "Os", "Os", "Os", "B", "B", "B", "B", "B", "B", "B", "B", "Os", "Os", "Os", "Os"], "cartesian_positions_angstrom": [[-1.223, 2.305, -15.096], [-8.942, 2.302, -15.068], [-4.178, 2.282, -15.03], [-6.059, 2.282, -14.996], [-1.723, 0.447, -14.59], [-8.442, 0.522, -14.49], [-3.69, 0.421, -14.472], [-6.546, 0.484, -14.399], [-0.313, 4.089, -14.079], [-5.093, 4.046, -14.029], [-2.635, 2.043, -13.545], [-7.551, 2.202, -13.422], [-1.239, 0.396, -12.785], [-8.867, 0.453, -12.679], [-3.866, 0.25, -12.617], [-6.384, 0.368, -12.563], [-0.572, 2.55, -12.11], [-2.494, 0.37, -11.988], [-5.068, 2.689, -11.985], [-7.694, 4.966, -11.856], [-5.064, 0.703, -11.798], [-7.768, 3.424, -11.593], [-1.48, 3.197, -10.236], [-1.719, 5.14, -10.2], [-7.94, 3.251, -10.103], [-4.799, 3.264, -10.105], [-4.836, 5.206, -10.029], [-7.97, 5.249, -9.963], [-3.135, 2.58, -9.327], [-0.081, 0.638, -9.242], [-3.219, 0.635, -9.164], [-9.565, 2.59, -9.197], [-6.346, 2.605, -9.155], [-6.396, 0.674, -9.079], [-3.171, 3.228, -7.419], [-0.03, 5.191, -7.374], [-9.553, 3.235, -7.361], [-3.194, 5.186, -7.354], [-6.377, 3.248, -7.322], [-6.381, 5.197, -7.282], [-8.004, 0.641, -6.427], [-1.601, 0.638, -6.435], [-4.774, 0.642, -6.409], [-4.754, 2.597, -6.456], [-1.601, 2.595, -6.46], [-7.973, 2.596, -6.426], [-4.778, -0.002, -4.588], [-4.777, 3.237, -4.603], [-1.594, -0.001, -4.602], [-1.594, 3.236, -4.608], [-7.979, -0.0, -4.594], [-7.972, 3.24, -4.589], [-6.377, 2.599, -3.682], [-6.377, 0.642, -3.682], [-3.188, 2.599, -3.682], [-3.188, 0.642, -3.682], [0.0, 2.599, -3.682], [0.0, 0.642, -3.682], [-3.188, 0.002, -1.841], [-3.188, 3.239, -1.841], [0.0, 0.002, -1.841], [0.0, 3.239, -1.841], [-6.377, 0.002, -1.841], [-6.377, 3.239, -1.841], [-4.783, 2.599, -0.92], [-4.783, 0.642, -0.92], [-1.594, 2.599, -0.92], [-1.594, 0.642, -0.92], [-7.971, 2.599, -0.92], [-7.971, 0.642, -0.92], [-1.594, 0.002, 0.92], [-1.594, 3.239, 0.92], [-7.971, 0.002, 0.92], [-7.971, 3.239, 0.92], [-4.783, 0.002, 0.92], [-4.783, 3.239, 0.92], [-3.188, 2.599, 1.841], [-3.188, 0.642, 1.841], [0.0, 2.599, 1.841], [0.0, 0.642, 1.841], [-6.377, 2.599, 1.841], [-6.377, 0.642, 1.841], [0.0, 0.002, 3.682], [0.0, 3.239, 3.682], [-6.377, 0.002, 3.682], [-6.377, 3.239, 3.682], [-3.188, 0.002, 3.682], [-3.188, 3.239, 3.682], [-1.594, 2.597, 4.586], [-1.594, 0.643, 4.596], [-7.965, 2.598, 4.601], [-7.97, 0.641, 4.602], [-4.789, 2.598, 4.601], [-4.784, 0.641, 4.602], [-1.594, 5.196, 6.435], [-4.785, 5.193, 6.441], [-7.968, 5.193, 6.441], [-1.594, 3.241, 6.417], [-7.948, 3.236, 6.445], [-4.804, 3.236, 6.445], [-9.559, 2.596, 7.316], [-3.194, 2.596, 7.316], [-9.562, 0.644, 7.35], [-3.19, 0.644, 7.35], [-6.376, 0.632, 7.369], [-6.376, 2.589, 7.41], [-3.203, 3.257, 9.131], [-9.55, 3.257, 9.131], [-0.003, 5.202, 9.201], [-3.183, 5.202, 9.202], [-6.376, 5.173, 9.205], [-6.376, 3.213, 9.308], [-1.594, 2.654, 9.968], [-1.593, 0.684, 10.075], [-4.711, 2.572, 10.151], [-8.042, 2.574, 10.151], [-7.958, 0.62, 10.112], [-4.794, 0.618, 10.113], [-1.595, 2.936, 11.878], [-4.228, 3.221, 11.969], [-8.525, 3.226, 11.968], [-1.588, 0.882, 12.038], [-4.822, 0.093, 11.994], [-7.931, 0.095, 11.994], [-0.395, 3.377, 12.669], [-2.795, 3.375, 12.669], [-5.52, 3.162, 12.867], [-7.234, 3.164, 12.866], [-4.016, 1.687, 13.609], [-8.739, 1.693, 13.605], [-6.376, 4.904, 14.008], [-1.594, 4.886, 14.081], [-0.155, 3.359, 14.575], [-3.033, 3.355, 14.574], [-4.937, 3.35, 14.652], [-7.817, 3.353, 14.653], [-0.661, 1.5, 15.13], [-2.528, 1.498, 15.131], [-5.451, 1.482, 15.155], [-7.303, 1.486, 15.153], [-3.981, 5.161, 15.766], [-8.774, 5.172, 15.761], [-6.374, 3.049, 16.354], [-1.596, 3.035, 16.343], [-7.836, 1.531, 16.962], [-3.047, 1.532, 16.957], [-4.915, 1.525, 16.962], [-0.144, 1.538, 16.957], [-5.433, 4.9, 17.426], [-0.662, 4.898, 17.407], [-7.312, 4.908, 17.418], [-2.536, 4.891, 17.416], [-8.766, 3.387, 17.995], [-3.987, 3.369, 18.02], [-6.367, 1.275, 18.626], [-1.603, 1.257, 18.639], [-7.824, 4.939, 19.217], [-3.048, 4.928, 19.231], [-4.92, 4.933, 19.233], [-0.148, 4.932, 19.208], [-5.439, 3.115, 19.706], [-0.655, 3.096, 19.654], [-7.304, 3.126, 19.672], [-2.547, 3.087, 19.69], [-8.752, 1.595, 20.25], [-4.01, 1.582, 20.319], [-6.373, 4.7, 20.894], [-1.592, 4.633, 20.903]]}}, {"contact_face": "(111)", "contact_strains_percent": [-0.9, -4.1], "area_angstrom2": 49.7, "formula": "B42Ga48N49Os20", "electron_barrier_eV": 0.99, "hole_barrier_eV": 2.16, "interface_energy_J_per_m2": 1.81, "rough_electron_barriers_at_the_semiconductors_upper_and_lower_faces_from_the_field_in_its_middle_eV": [1.09, 0.89], "k_mesh": [4, 4, 1], "largest_force_eV_per_angstrom": 0.085, "relaxation_settled": true, "thickest_mixed_layer_angstrom": 0.3, "contact_atoms": 62, "contact_atoms_over_3.6_angstrom_from_the_semiconductors": 34, "structure_from_the_learned_potential": {"lattice_angstrom": [[3.188, 5.194, 0.0], [-6.377, 5.194, 0.0], [-0.144, 2.194, 34.143]], "species": ["Os", "Os", "B", "B", "B", "B", "B", "B", "Os", "Os", "B", "B", "Os", "Os", "B", "B", "N", "B", "B", "B", "Ga", "Ga", "Ga", "N", "N", "N", "N", "Ga", "N", "N", "Ga", "Ga", "Ga", "N", "Ga", "Ga", "N", "N", "N", "N", "N", "Ga", "Ga", "Ga", "Ga", "N", "Ga", "N", "Ga", "N", "Ga", "N", "Ga", "N", "Ga", "N", "Ga", "N", "Ga", "N", "Ga", "N", "Ga", "N", "Ga", "N", "Ga", "N", "Ga", "N", "Ga", "N", "Ga", "N", "Ga", "N", "Ga", "N", "Ga", "N", "Ga", "N", "Ga", "N", "Ga", "N", "Ga", "N", "Ga", "N", "Ga", "N", "Ga", "Ga", "Ga", "N", "N", "N", "N", "Ga", "N", "N", "Ga", "Ga", "Ga", "N", "Ga", "Ga", "N", "N", "N", "N", "Ga", "N", "Ga", "Ga", "B", "B", "B", "Os", "B", "B", "Os", "B", "B", "Os", "Os", "B", "B", "B", "B", "B", "B", "Os", "Os", "B", "B", "Os", "Os", "B", "B", "B", "B", "Os", "Os", "B", "B", "B", "B", "Os", "Os", "B", "B", "B", "B", "Os", "Os", "B", "B"], "cartesian_positions_angstrom": [[-0.153, 0.622, -14.614], [-1.727, 5.8, -14.61], [-3.222, 7.355, -14.594], [-1.643, 2.157, -14.528], [-3.286, 4.485, -14.022], [1.478, 4.506, -13.979], [-3.208, 8.998, -13.717], [-1.644, 3.76, -13.669], [-4.866, 7.65, -13.279], [-0.122, 7.628, -13.15], [-3.24, 6.188, -13.056], [1.459, 6.113, -13.046], [-4.854, 4.802, -12.682], [-0.159, 4.684, -12.546], [-1.681, 6.238, -12.381], [0.18, 1.118, -12.312], [-1.094, 1.333, -11.678], [-1.588, 2.794, -11.537], [-1.433, 8.309, -11.465], [1.164, 3.377, -11.413], [-1.53, 5.211, -10.274], [-4.776, 5.207, -10.225], [1.613, 5.361, -10.089], [-1.659, 3.235, -10.098], [-1.595, 8.304, -10.052], [1.569, 3.336, -10.06], [-3.168, 5.789, -9.284], [-3.218, 7.723, -9.208], [0.062, 0.658, -9.175], [-0.0, 5.83, -9.174], [-0.008, 7.753, -9.122], [-0.045, 2.612, -9.131], [-3.179, 5.19, -7.39], [-3.2, 8.41, -7.39], [-3.171, 10.371, -7.348], [0.001, 5.193, -7.333], [-3.19, 3.239, -7.335], [-0.011, 3.241, -7.331], [-4.767, 5.824, -6.451], [-1.601, 5.835, -6.449], [1.605, 5.827, -6.44], [-1.606, 7.789, -6.429], [-4.78, 7.78, -6.428], [-1.6, 2.59, -6.406], [-1.597, 5.2, -4.594], [-1.595, 3.244, -4.594], [-4.778, 5.196, -4.595], [-1.598, 8.434, -4.606], [1.596, 5.193, -4.588], [1.595, 3.237, -4.606], [-3.188, 2.599, -3.682], [0.0, 5.836, -3.682], [-3.188, 7.792, -3.682], [-3.188, 5.836, -3.682], [0.0, 2.599, -3.682], [0.0, 0.642, -3.682], [0.0, 5.196, -1.841], [0.0, 3.239, -1.841], [-3.188, 5.196, -1.841], [-3.188, 3.239, -1.841], [0.0, 0.002, -1.841], [-3.188, 8.433, -1.841], [-1.594, 2.599, -0.92], [1.594, 5.836, -0.92], [-1.594, 7.792, -0.92], [-1.594, 5.836, -0.92], [1.594, 2.599, -0.92], [-4.783, 5.836, -0.92], [1.594, 5.196, 0.92], [1.594, 3.239, 0.92], [-1.594, 5.196, 0.92], [-1.594, 3.239, 0.92], [-4.783, 5.196, 0.92], [-1.594, 8.433, 0.92], [0.0, 2.599, 1.841], [0.0, 0.642, 1.841], [-3.188, 2.599, 1.841], [0.0, 5.836, 1.841], [-3.188, 7.792, 1.841], [-3.188, 5.836, 1.841], [0.0, 0.002, 3.682], [-3.188, 8.433, 3.682], [0.0, 5.196, 3.682], [0.0, 3.239, 3.682], [-3.188, 5.196, 3.682], [-3.188, 3.239, 3.682], [1.595, 2.608, 4.61], [-4.785, 5.845, 4.602], [-1.589, 2.593, 4.584], [1.592, 5.83, 4.612], [-1.599, 7.799, 4.588], [-1.592, 5.843, 4.591], [-1.593, 5.186, 6.405], [-4.785, 5.209, 6.429], [1.594, 5.19, 6.443], [-1.584, 3.233, 6.422], [-1.602, 8.448, 6.426], [1.595, 3.237, 6.479], [-3.171, 5.86, 7.327], [-0.003, 7.779, 7.294], [-0.017, 5.823, 7.368], [-0.004, 0.645, 7.38], [-0.011, 2.604, 7.385], [-3.168, 7.813, 7.392], [-3.152, 5.177, 9.104], [-3.186, 3.236, 9.086], [-3.196, 10.375, 9.192], [-0.041, 5.19, 9.19], [-0.043, 3.246, 9.248], [-3.144, 8.431, 9.265], [-4.739, 5.862, 10.037], [1.578, 5.888, 10.097], [-1.679, 2.71, 10.19], [-1.64, 5.834, 10.21], [1.595, 2.726, 10.259], [-1.506, 7.917, 10.275], [-4.468, 5.288, 11.297], [1.368, 5.445, 11.447], [-1.726, 5.354, 11.597], [-3.364, 3.732, 12.337], [-1.76, 2.203, 12.386], [-3.431, 7.429, 12.438], [1.447, 3.689, 12.559], [-1.823, 7.547, 12.877], [-0.163, 2.295, 12.983], [-0.213, 6.053, 13.051], [-4.916, 6.044, 13.234], [-1.834, 4.702, 13.537], [-3.402, 9.879, 13.641], [-1.702, 9.172, 13.9], [-0.146, 4.003, 13.918], [-1.822, 6.322, 14.476], [-0.215, 1.135, 14.524], [-1.735, 2.702, 14.506], [-3.309, 7.881, 14.575], [-0.154, 6.516, 15.221], [-4.921, 6.524, 15.331], [1.354, 4.95, 15.248], [-3.396, 4.93, 15.276], [-1.813, 8.816, 15.794], [-0.266, 3.633, 15.797], [-3.302, 2.936, 16.094], [1.452, 2.957, 16.097], [-1.734, 6.823, 16.658], [-0.161, 1.646, 16.679], [-0.241, 5.252, 16.669], [-5.018, 5.243, 16.668], [1.422, 5.446, 17.399], [-3.349, 5.435, 17.404], [-3.437, 9.058, 17.387], [-1.846, 3.867, 17.435], [-0.274, 7.746, 17.977], [1.323, 2.552, 17.976], [-1.767, 1.868, 18.28], [-3.342, 7.063, 18.254], [-0.178, 5.748, 18.823], [-4.955, 5.755, 18.812], [1.334, 4.161, 18.759], [-3.454, 4.171, 18.83]]}, "structure_relaxed_in_r2scan": {"lattice_angstrom": [[3.188, 5.194, 0.0], [-6.377, 5.194, 0.0], [-0.434, 1.983, 34.112]], "species": ["Os", "Os", "B", "B", "B", "B", "B", "B", "Os", "Os", "B", "B", "Os", "Os", "B", "B", "N", "B", "B", "B", "Ga", "Ga", "Ga", "N", "N", "N", "N", "Ga", "N", "N", "Ga", "Ga", "Ga", "N", "Ga", "Ga", "N", "N", "N", "N", "N", "Ga", "Ga", "Ga", "Ga", "N", "Ga", "N", "Ga", "N", "Ga", "N", "Ga", "N", "Ga", "N", "Ga", "N", "Ga", "N", "Ga", "N", "Ga", "N", "Ga", "N", "Ga", "N", "Ga", "N", "Ga", "N", "Ga", "N", "Ga", "N", "Ga", "N", "Ga", "N", "Ga", "N", "Ga", "N", "Ga", "N", "Ga", "N", "Ga", "N", "Ga", "N", "Ga", "Ga", "Ga", "N", "N", "N", "N", "Ga", "N", "N", "Ga", "Ga", "Ga", "N", "Ga", "Ga", "N", "N", "N", "N", "Ga", "N", "Ga", "Ga", "B", "B", "B", "Os", "B", "B", "Os", "B", "B", "Os", "Os", "B", "B", "B", "B", "B", "B", "Os", "Os", "B", "B", "Os", "Os", "B", "B", "B", "B", "Os", "Os", "B", "B", "B", "B", "Os", "Os", "B", "B", "B", "B", "Os", "Os", "B", "B"], "cartesian_positions_angstrom": [[0.108, 0.805, -14.622], [-1.461, 6.057, -14.58], [-2.993, 7.569, -14.567], [-1.362, 2.394, -14.509], [-3.004, 4.699, -13.986], [1.729, 4.691, -13.97], [-2.973, 9.172, -13.664], [-1.337, 4.014, -13.644], [-4.666, 7.833, -13.265], [0.142, 7.868, -13.139], [-2.983, 6.459, -12.996], [1.724, 6.321, -13.101], [-4.628, 4.969, -12.681], [0.166, 4.941, -12.5], [-1.418, 6.466, -12.311], [0.455, 1.282, -12.141], [-0.911, 1.406, -11.701], [-1.719, 2.632, -11.44], [-1.501, 8.331, -11.589], [1.214, 3.388, -11.368], [-1.538, 5.222, -10.336], [-4.81, 5.208, -10.2], [1.522, 5.303, -10.11], [-1.674, 3.213, -10.1], [-1.656, 8.361, -10.125], [1.516, 3.257, -9.99], [-3.175, 5.778, -9.272], [-3.228, 7.707, -9.22], [-0.021, 0.62, -9.172], [-0.053, 5.839, -9.14], [-0.083, 7.769, -9.153], [-0.093, 2.568, -9.11], [-3.19, 5.186, -7.4], [-3.212, 8.392, -7.384], [-3.203, 10.35, -7.356], [-0.027, 5.184, -7.33], [-3.216, 3.233, -7.345], [-0.038, 3.228, -7.314], [-4.789, 5.814, -6.458], [-1.622, 5.827, -6.433], [1.583, 5.816, -6.431], [-1.623, 7.78, -6.432], [-4.798, 7.768, -6.436], [-1.628, 2.577, -6.412], [-1.6, 5.194, -4.595], [-1.6, 3.238, -4.59], [-4.78, 5.194, -4.605], [-1.598, 8.431, -4.601], [1.594, 5.187, -4.592], [1.594, 3.23, -4.603], [-3.188, 2.599, -3.682], [0.0, 5.836, -3.682], [-3.188, 7.792, -3.682], [-3.188, 5.836, -3.682], [0.0, 2.599, -3.682], [0.0, 0.642, -3.682], [0.0, 5.196, -1.841], [0.0, 3.239, -1.841], [-3.188, 5.196, -1.841], [-3.188, 3.239, -1.841], [0.0, 0.002, -1.841], [-3.188, 8.433, -1.841], [-1.594, 2.599, -0.92], [1.594, 5.836, -0.92], [-1.594, 7.792, -0.92], [-1.594, 5.836, -0.92], [1.594, 2.599, -0.92], [-4.783, 5.836, -0.92], [1.594, 5.196, 0.92], [1.594, 3.239, 0.92], [-1.594, 5.196, 0.92], [-1.594, 3.239, 0.92], [-4.783, 5.196, 0.92], [-1.594, 8.433, 0.92], [0.0, 2.599, 1.841], [0.0, 0.642, 1.841], [-3.188, 2.599, 1.841], [0.0, 5.836, 1.841], [-3.188, 7.792, 1.841], [-3.188, 5.836, 1.841], [0.0, 0.002, 3.682], [-3.188, 8.433, 3.682], [0.0, 5.196, 3.682], [0.0, 3.239, 3.682], [-3.188, 5.196, 3.682], [-3.188, 3.239, 3.682], [1.596, 2.607, 4.616], [-4.784, 5.845, 4.596], [-1.588, 2.593, 4.59], [1.593, 5.83, 4.608], [-1.597, 7.797, 4.594], [-1.589, 5.841, 4.588], [-1.576, 5.188, 6.414], [-4.775, 5.209, 6.432], [1.601, 5.193, 6.452], [-1.571, 3.235, 6.415], [-1.59, 8.448, 6.42], [1.604, 3.24, 6.471], [-3.159, 5.864, 7.311], [0.011, 7.787, 7.305], [-0.004, 5.83, 7.376], [0.007, 0.651, 7.37], [-0.001, 2.611, 7.394], [-3.158, 7.815, 7.39], [-3.13, 5.187, 9.103], [-3.16, 3.253, 9.081], [-3.176, 10.38, 9.193], [-0.01, 5.204, 9.223], [-0.019, 3.261, 9.238], [-3.13, 8.44, 9.24], [-4.722, 5.864, 10.02], [1.615, 5.885, 10.112], [-1.651, 2.703, 10.186], [-1.623, 5.837, 10.205], [1.619, 2.727, 10.255], [-1.495, 7.931, 10.264], [-4.473, 5.276, 11.286], [1.459, 5.496, 11.514], [-1.74, 5.386, 11.602], [-3.432, 3.709, 12.343], [-1.84, 2.165, 12.333], [-3.49, 7.442, 12.374], [1.383, 3.686, 12.561], [-1.901, 7.52, 12.838], [-0.249, 2.249, 12.941], [-0.25, 6.05, 13.069], [-4.936, 6.027, 13.234], [-1.887, 4.688, 13.535], [-3.452, 9.896, 13.56], [-1.764, 9.165, 13.861], [-0.217, 3.985, 13.906], [-1.892, 6.314, 14.456], [-0.264, 1.123, 14.482], [-1.809, 2.682, 14.49], [-3.367, 7.88, 14.556], [-0.224, 6.51, 15.205], [-4.998, 6.526, 15.293], [1.31, 4.952, 15.224], [-3.46, 4.92, 15.267], [-1.862, 8.806, 15.777], [-0.296, 3.62, 15.775], [-3.373, 2.94, 16.088], [1.392, 2.951, 16.082], [-1.789, 6.804, 16.651], [-0.216, 1.634, 16.668], [-0.285, 5.239, 16.643], [-5.062, 5.237, 16.651], [1.378, 5.448, 17.372], [-3.402, 5.446, 17.389], [-3.476, 9.062, 17.353], [-1.89, 3.889, 17.403], [-0.302, 7.745, 17.955], [1.3, 2.549, 17.95], [-1.819, 1.871, 18.254], [-3.39, 7.071, 18.253], [-0.213, 5.752, 18.774], [-4.997, 5.735, 18.815], [1.309, 4.15, 18.754], [-3.463, 4.179, 18.82]]}}], "notes_on_the_results": {"notes": ["at electron barriers under 0.29 eV the Fermi level is inside r²SCAN's own conduction band, whose electrons may hold the barrier up", "the search could add or remove atoms at the chemical potentials given, as if from a reservoir, and the interface energy includes what that gained; had the two crystals been their only source, with pure elements left over, the same cells would give 1.82 J/m², or less if those elements reacted in turn"]}, "run_times": ["structure search with the learned potential PET-MAD, 5 runs (159 to 222 atoms): 552 to 1,077 s each on 16 vCPUs (AMD EPYC, Intel Xeon).", "r²SCAN relaxation in our DFT code, 2 runs (159 to 168 atoms): 219 to 287 s each on 16 vCPUs (AMD EPYC, Intel Xeon).", "r²SCAN single point in our DFT code (168 atoms): 681 s on 16 vCPUs (AMD EPYC).", "r²SCAN single point in our DFT code (159 atoms): 107 s on 16 vCPUs (AMD EPYC)."]}